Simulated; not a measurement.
{"formula": "Hf2MnCo", "space_group": "Fm-3m", "property": "plasma frequency and Fermi velocity", "method": {"name": "r²SCAN", "program": "The DFT code and BoltzTraP2 26.3.1", "known_error": "In our tests on 28 metals, its plasma frequencies missed the measured ones by 13% in the median and were mostly too high, most of all in the magnets Fe and FeSn, at 1.7 and 2.6 times the measured."}, "notes": ["BoltzTraP2 interpolated the bands from 168 irreducible k-points. The sums over the Fermi surface are at 300 K, without spin–orbit coupling. The plasma frequency is Drude's, unscreened. All electrons are taken to have one mean free path λ, which isn't calculated. Correlations that make electrons heavier are left out.", "These are the figures of the magnetic order that is given, and can change much with that order.", "The remaining notes are on the crystal's structure and ground state.", "r²SCAN puts the magnetic metals Cr, Fe and Co too low in energy beside many of their compounds, so one that has been made can seem unstable, most of all where that element is among its competing phases.", "r²SCAN can give a metal moments that are too large, or that the real one lacks, and can choose the wrong order."], "caution": "The crystal's structure or ground state is in some doubt; see the notes after the results.", "structure": {"cell": {"a": 6.289}, "sites": [["Hf", "8c", 0.25, 0.25, 0.25], ["Mn", "4a", 0, 0, 0], ["Co", "4b", 0.5, 0.5, 0.5]], "relaxed_in": "r²SCAN", "starting_structure": "a calculated one from the Alexandria database"}, "values": {"plasma_frequency_eV": 3.39, "rms_fermi_velocity_1e5_m_per_s": 4.5, "resistivity_times_mean_free_path_1e-16_ohm_m2": 20.6}, "ground_state": {"method": "r²SCAN", "program": "dft", "energy_above_hull_meV_per_atom": 85, "magnetic_order": "antiferromagnetic"}, "notes_on_the_results": {"notes": ["On their own k-mesh, these sums have 0.34 states per eV and atom at the Fermi level.", "The remaining notes are on the crystal's structure and ground state.", "Another structure of this formula, one from Alexandria in space group P4/mmm, lies 19 meV per atom below the crystal."]}, "run_times": {"this_property": ["r²SCAN single point with band energies, 3 runs (8 atoms, 720 k-points, spin-polarised): from 19 s (bands at 72 k-points) to 47 s (bands at 320 k-points) on 16 vCPUs (Intel Xeon), summing to 87 s.", "BoltzTraP2, band interpolation and Boltzmann transport, 2 runs (8 atoms, 12 bands): 6 s (168 irreducible k-points) and 7 s (72 irreducible k-points) on 4 vCPUs (AMD EPYC).", "Together these used 24 vCPU-minutes."]}}